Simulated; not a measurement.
{"formula": "Ag2TeO5", "space_group": "Cc", "property": "effective masses", "method": {"name": "r²SCAN without spin–orbit coupling or phonons, as the bare bands' conductivity masses, averaged over each edge's carriers at 300 K", "program": "The DFT code and BoltzTraP2 26.3.1"}, "notes": ["A carrier's mass is the harmonic mean over directions.", "The distance to the next band is the least at one k-point, among the states within 0.1 eV of the edge.", "Spin–orbit coupling on its heavy atoms can change the masses markedly.", "Coordinates of k are in the reciprocal axes of the conventional cell."], "caution": "Some of these results are doubtful; see the notes after them.", "structure": {"cell": {"a": 11.803, "b": 5.994, "c": 7.275, "beta": 122.44}, "sites": [["Ag", "4a", 0, 0.0515, 0], ["Ag", "4a", 0.18, 0.4307, 0.4738], ["Te", "4a", 0.3613, 0.003, 0.3505], ["O", "4a", 0.0461, 0.3801, 0.0425], ["O", "4a", 0.1825, 0.0998, 0.6638], ["O", "4a", 0.3148, 0.3118, 0.3666], ["O", "4a", 0.3647, 0.1193, 0.0995], ["O", "4a", 0.4353, 0.2642, 0.8248]], "relaxed_in": "r²SCAN", "starting_structure": "a calculated one from the Alexandria database"}, "values": {"electron_mass_mₑ": 2.9, "electron_masses_by_direction_mₑ": {"at 10° from the normal to the bc plane": 1.5, "along b": 3.3, "at 10° from c": 16}, "electron_density_of_states_mass_mₑ": 3.6, "effective_density_of_conduction_states_at_300_K_per_cm3": 1.7e+20, "conduction_bottom_at": "Γ", "distance_to_the_next_conduction_band_eV": 0.12, "hole_mass_mₑ": 5.8, "hole_masses_by_direction_mₑ": {"at 11° from a": 3.0, "at 11° from the normal to the ab plane": 9.2, "along b": 13}, "hole_density_of_states_mass_mₑ": 10, "effective_density_of_valence_states_at_300_K_per_cm3": 8e+20, "valence_top_at": "near k = (0.04, 0.13, 0.12)", "distance_to_the_next_valence_band_eV": 0.0}, "ground_state": {"method": "r²SCAN", "program": "dft", "energy_above_hull_meV_per_atom": 41, "magnetic_order": "none"}, "notes_on_the_results": {"notes": ["The gap of these bands, 0.57 eV, is well under HSE06's with spin–orbit coupling, 1.26, so their edges may be other states than the real ones, or have other shapes.", "The remaining notes are on the crystal's structure and ground state.", "At its size, the gap in r²SCAN is typically 20 to 40% too narrow, by our tests, and can be under half the real one."], "on_the_method": {"known_error": "We have no test on bands as narrow as its holes', whose masses depend strongly on the functional, and whose real carriers often hop as small polarons."}}, "run_times": {"this_property": ["r²SCAN single point with band energies, 5 runs (16 atoms, 120 k-points): from 17 s (bands at 78 k-points) to 41 s (bands at 320 k-points) on 16 vCPUs (AMD EPYC), summing to 2.8 min.", "r²SCAN single point with band energies (16 atoms, 120 k-points, bands at 1 k-point): 55 s on 4 vCPUs (AMD EPYC).", "BoltzTraP2, band interpolation and Boltzmann transport (16 atoms, 4 bands, 602 irreducible k-points): 8 s on 4 vCPUs (Intel Xeon).", "Together these used 49 vCPU-minutes."]}}